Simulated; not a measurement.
{"formula": "BiSI", "space_group": "Pnma", "property": "lattice thermal conductivity", "of": {"temperature_K": 600}, "method": {"name": "the phonons' Boltzmann equation with three-phonon, four-phonon and isotope scattering, and wave-like tunnelling between branches, on forces from r²SCAN+rVV10", "program": "The DFT code, phono3py 4.13 and FourPhonon 1.3, with our own scripts for the force constants", "known_error": "In our test of r²SCAN+rVV10 near 300 K on 14 crystals of layers or chains, and none of molecules, it was typically a factor of 1.4 from the measured value, and mostly too high."}, "notes": ["The conductivity is a mean over directions, for the perfect lattice as it is at 0 K, whether or not that survives to this temperature.", "The force constants were fitted to the forces in 118 randomly displaced supercells, with Born charges found by perturbation theory with r²SCAN.", "The strongest bonds set the cubic forces' share, which says little of a loosely held atom.", "The carriers' medians are weighted by the heat that each mode carries, and that of the free path needn't be the product of the other two. These medians follow whichever modes still carry the heat, so more scattering can raise them.", "Branches are counted from the lowest at each wavevector.", "The phonons' mesh has 735 wavevectors, and a listed mode's share of the heat is that of all its equivalent wavevectors together. The modes nearest Γ also stand for the longer waves that the mesh misses, so their shares, and those of the lowest frequencies, depend on the mesh. The four-phonon rates are sampled at random, so the lifetime and share of a mode that is scattered mostly that way can be far off.", "Tunnelling between branches is in the conductivity, and is left out of the shares of the heat and of the medians.", "Wavevectors q are in the reciprocal axes of the conventional cell.", "The vibrations are calculated without spin–orbit coupling, which can shift them with such heavy atoms.", "The remaining notes are on the crystal's structure and ground state.", "Without spin–orbit coupling, the gap in r²SCAN+rVV10 of a compound of Pb, Bi or Po can be far wider than the real one, as it is in PbTe and Bi₂Te₃.", "With spin–orbit coupling a gap in r²SCAN+rVV10 is usually too narrow, so it needn't be nearer the real one than the gap without."], "caution": "Some of these results are doubtful; see the notes after them.", "values": {"conductivity_W_per_m_K": 0.6, "conductivity_by_axis_W_per_m_K": {"a": null, "b": 1.2, "c": null}, "isotopically_pure_conductivity_W_per_m_K": 0.6, "conductivity_in_100_nm_grains_W_per_m_K": 0.54, "frequency_below_which_heat_is_carried_in_100_nm_grains_cm-1": {"50%": 35, "90%": 102}, "percent_of_heat_by_the_lowest_three_branches_in_100_nm_grains": 48, "lattice_thermal_diffusivity_mm2_per_s": 0.45, "isochoric_heat_capacity_MJ_per_m3_K": 1.33, "heat_carriers": {"median_free_path_nm": 5.0, "median_speed_km_per_s": 1.2, "median_lifetime_ps": 4.0, "percent_of_heat_capacity_that_carries_half_the_heat": 3.3}, "frequency_below_which_heat_is_carried_cm-1": {"50%": 33, "90%": 99}, "percent_of_heat_by_frequency_cm-1": {"0 to 25": 39, "25 to 50": 32, "50 to 75": 13, "75 to 100": 7, "100 to 125": 2, "125 to 150": 0, "150 to 175": 0, "175 to 200": 1, "200 to 225": 5, "over 225": 1}, "percent_of_heat_by_branch": {"1": 18, "2": 17, "3": 18, "4": 7, "5": 5, "6": 4, "7 to 36": 31}, "modes_that_carry_the_most_heat": [{"branch": 3, "at": "q = (0, 1/15, 0)", "equivalent_wavevectors": 2, "frequency_cm-1": 16, "speed_km_per_s": 2.9, "lifetime_ps": 35, "percent_of_heat": 3.5}, {"branch": 3, "at": "q = (0, 1/15, 1/7)", "equivalent_wavevectors": 4, "frequency_cm-1": 20, "speed_km_per_s": 2.7, "lifetime_ps": 13, "percent_of_heat": 1.8}, {"branch": 2, "at": "q = (0, 1/15, 1/7)", "equivalent_wavevectors": 4, "frequency_cm-1": 10, "speed_km_per_s": 1.4, "lifetime_ps": 45, "percent_of_heat": 1.8}, {"branch": 3, "at": "q = (0, 0, 1/7)", "equivalent_wavevectors": 2, "frequency_cm-1": 10, "speed_km_per_s": 2.0, "lifetime_ps": 42, "percent_of_heat": 1.7}, {"branch": 3, "at": "q = (1/7, 1/15, 1/7)", "equivalent_wavevectors": 8, "frequency_cm-1": 21, "speed_km_per_s": 2.4, "lifetime_ps": 7.9, "percent_of_heat": 1.6}, {"branch": 3, "at": "q = (1/7, 1/15, 0)", "equivalent_wavevectors": 4, "frequency_cm-1": 18, "speed_km_per_s": 2.5, "lifetime_ps": 10, "percent_of_heat": 1.3}, {"branch": 1, "at": "q = (1/7, 1/15, 1/7)", "equivalent_wavevectors": 8, "frequency_cm-1": 11, "speed_km_per_s": 1.3, "lifetime_ps": 19, "percent_of_heat": 1.2}, {"branch": 2, "at": "q = (1/7, 1/15, 1/7)", "equivalent_wavevectors": 8, "frequency_cm-1": 14, "speed_km_per_s": 1.5, "lifetime_ps": 13, "percent_of_heat": 1.1}], "heat_capacity_weighted_anharmonic_linewidth_percent_of_frequency": 5.0, "that_linewidth_without_four_phonon_scattering_percent": 3.0, "cubic_forces_at_classical_thermal_displacements_percent_of_harmonic": 26, "four_phonon_percent_of_heat_carrying_phonons_scattering": 24, "tunnelling_percent_of_conductivity": 16}, "structure": {"cell": {"a": 8.578, "b": 4.174, "c": 10.357}, "sites": [["Bi", "4c", 0.1298, 0.25, 0.1232], ["S", "4c", 0.3409, 0.25, 0.4521], ["I", "4c", 0.5094, 0.25, 0.8287]], "relaxed_in": "r²SCAN+rVV10", "starting_structure": "a measured one from the Crystallography Open Database"}, "ground_state": {"method": "r²SCAN+rVV10", "program": "dft", "energy_above_hull_meV_per_atom": 0, "magnetic_order": "none"}, "notes_on_the_results": {"notes": ["The lowest value by direction isn't settled, since much of it is tunnelling between modes, which this method overestimates across weakly bound layers or chains. So only the highest counts as a value. The middle principal value, 0.32, may be too high, since 25% of it is tunnelling between modes, which this method overestimates across weakly bound chains or molecules.", "The conductivity would be 40% higher without four-phonon scattering, and 3% lower in the relaxation-time approximation.", "Our own correction for the longest sound waves, which phono3py's mesh samples poorly, gives 7% of the conductivity.", "The grains' walls are taken to scatter every phonon. The conductivity in grains includes 0.10 W/(m K) of tunnelling, which was calculated again with the walls' scattering added to the modes' widths.", "Tunnelling isn't calculated again for the mean values without four-phonon scattering and with one isotope of each element, but is held at 0.10 W/(m K).", "By the fitted force constants, the lowest optical mode at Γ is 27 cm⁻¹, moving the atoms mostly along c, with 57% of its kinetic energy on Bi and 35% on I; and the lowest mode of the waves that double the cell, at q = (1/2, 0, 0), is 17 cm⁻¹, moving the atoms mostly along c, with 60% of its kinetic energy on Bi and 32% on I. Under 40 cm⁻¹ the fit can be off by tens of cm⁻¹, and can hide a weak instability. A mode can be low because its atoms are heavy, so these shares needn't show which atom is held most loosely.", "At 600 K its phonons are strongly damped. Heat then also shifts their frequencies, which is left out, and can change the value by a third or more.", "A separate calculation of its harmonic spectrum, by frozen waves, found no imaginary mode at its own wavevectors.", "The remaining notes are on the crystal's structure and ground state.", "Only estimates put some other structures of this formula higher, so one may still be lower. They rest partly on a stored DFT result in the DFT code's r²SCAN, shifted by a fit to the scale of the DFT code's r²SCAN+rVV10, and partly on a structure that a learned potential relaxed, and DFT didn't."]}, "run_times": {"this_property": ["Drawing of randomly displaced supercells: 1 s on 4 vCPUs (Intel Xeon).", "r²SCAN+rVV10 single point, 4 runs: from 21 s to 27 s (both of those: 60 atoms, 1 k-point) on 4 vCPUs (AMD EPYC), summing to 97 s.", "r²SCAN+rVV10 single point, 118 runs: from 8 s (36 atoms, 2×2×2 k-mesh) to 49 s (60 atoms, 2×2×2 k-mesh) on 16 vCPUs, summing to 39 min.", "r²SCAN DFPT permittivity and Born charges with their ground state (12 atoms, 40 k-points, further k-points of its own for the field's response): 77 s on 16 vCPUs (AMD EPYC).", "phono3py and FourPhonon, phonon Boltzmann transport with three-phonon scattering and randomly sampled four-phonon processes, after a fit of force constants to given forces (12 atoms, 735 three-phonon q-points): 3.8 min on 16 vCPUs (Intel Xeon).", "Together these used 12 vCPU-hours."]}}